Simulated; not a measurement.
{"series": "exchange with a surface group, as the site's atoms change (reaction: Ge₂H₆(g) + Cl* → GeH₃* + GeH₃Cl(g); crystal: Ge; face: (001)-2×1; cover of the other sites: Cl)", "what_changes": "the site's atoms", "about": "These values are gathered from the members' own records, and the series may have further members that aren't given here. A pair of members is compared in the methods that have both. The methods disagree on it if two put it in opposite orders, each by more than any stated margin, and it's otherwise too close to tell if one is within that margin. Signs are counted likewise. A percentage is null where the mean size is within the margin. Agreement between methods doesn't show that they're right.", "quantities": [{"quantity": "the adsorption energy, in eV", "methods_and_checks": [{"for": ["at a surface Ge atom"], "about": "Plane-wave PAW DFT on slabs in the DFT code, with no zero-point terms. A learned potential proposed the structures, r²SCAN+rVV10 converged them, and any other method is a single point on those. This sort of step hasn't been checked against measurements. Where 17 of our saddles' energies from the gas were set against experiments, mostly for small molecules on silicon and metals, r²SCAN+rVV10 was off by 0.38 eV on average (70% of their mean size), and too low in 16. On the same structures the error was 0.30 eV (55%) in rev-vdW-DF2, 0.28 eV (51%) in RPBE. RPBE has no dispersion term, so can put a state that dispersion binds, as it does a large adsorbed molecule, far too high. The methods' agreement is therefore also counted without it."}, {"for": ["at a surface Sn atom next to Ge"], "about": "Plane-wave PAW DFT on slabs in the DFT code, with no zero-point terms. A learned potential proposed the structures, r²SCAN+rVV10 converged them, and any other method is a single point on those. This sort of step hasn't been checked against measurements. Where 17 of our saddles' energies from the gas were set against experiments, mostly for small molecules on silicon and metals, r²SCAN+rVV10 was off by 0.38 eV on average (70% of their mean size), and too low in 16. On the same structures the error was 0.30 eV (55%) in rev-vdW-DF2, 0.28 eV (51%) in RPBE. RPBE has no dispersion term, so can put a state that dispersion binds, as it does a large adsorbed molecule, far too high. The methods' agreement is therefore also counted without it. A value “on a cluster” is a hybrid's on the slab, corrected to the named method on a cluster that is cut from it, and so isn't independent of that hybrid's."}], "members": [{"member": "at a surface Ge atom", "note": "Its own record lists a doubt. Its path starts with one bond already parted, for which no saddle was located.", "r²SCAN+rVV10": -0.24, "HSE06-D3(BJ)": -0.32, "rev-vdW-DF2": -0.22, "RPBE": 0.15, "ωB97M-V": -0.28}, {"member": "at a surface Sn atom next to Ge", "note": "Its own record lists a doubt.", "r²SCAN+rVV10": -0.33, "CCSD(T) on a cluster": -0.42, "HSE06-D3(BJ)": -0.43, "rev-vdW-DF2": -0.26, "RPBE": 0.62, "ωB97M-V": -0.46}], "agreement": {"margin": 0.03, "all methods but RPBE and CCSD(T) on a cluster": {"on_each_member's_sign": {"agree": 2, "disagree": 0}, "on_each_pair's_order": {"agree": 1, "disagree": 0}}, "all methods": {"on_each_member's_sign": {"agree": 0, "disagree": 2}, "on_each_pair's_order": {"agree": 0, "disagree": 1}}, "HSE06-D3(BJ) against r²SCAN+rVV10": {"on_each_member's_sign": {"agree": 2, "disagree": 0}, "on_each_pair's_order": {"agree": 1, "disagree": 0}, "mean_difference": -0.09, "mean_absolute_difference_as_percent_of_the_mean_size": 31.6, "mean_absolute_difference_in_changes_between_members_as_percent_of_their_mean_size": 22.2}, "rev-vdW-DF2 against r²SCAN+rVV10": {"on_each_member's_sign": {"agree": 2, "disagree": 0}, "on_each_pair's_order": {"agree": 1, "disagree": 0}, "mean_difference": 0.045, "mean_absolute_difference_as_percent_of_the_mean_size": 15.8, "mean_absolute_difference_in_changes_between_members_as_percent_of_their_mean_size": 55.6}, "ωB97M-V against r²SCAN+rVV10": {"on_each_member's_sign": {"agree": 2, "disagree": 0}, "on_each_pair's_order": {"agree": 1, "disagree": 0}, "mean_difference": -0.085, "mean_absolute_difference_as_percent_of_the_mean_size": 29.8, "mean_absolute_difference_in_changes_between_members_as_percent_of_their_mean_size": 100.0}, "RPBE against r²SCAN+rVV10": {"on_each_member's_sign": {"agree": 0, "disagree": 2}, "on_each_pair's_order": {"agree": 0, "disagree": 1}, "mean_difference": 0.67, "mean_absolute_difference_as_percent_of_the_mean_size": 235.1, "mean_absolute_difference_in_changes_between_members_as_percent_of_their_mean_size": 622.2}}}, {"quantity": "the reaction energy, in eV", "methods_and_checks": [{"for": ["at a surface Ge atom"], "about": "Plane-wave PAW DFT on slabs in the DFT code, with no zero-point terms. A learned potential proposed the structures, r²SCAN+rVV10 converged them, and any other method is a single point on those. This sort of step hasn't been checked against measurements. Where 17 of our saddles' energies from the gas were set against experiments, mostly for small molecules on silicon and metals, r²SCAN+rVV10 was off by 0.38 eV on average (70% of their mean size), and too low in 16. On the same structures the error was 0.30 eV (55%) in rev-vdW-DF2, 0.28 eV (51%) in RPBE. RPBE has no dispersion term, so can put a state that dispersion binds, as it does a large adsorbed molecule, far too high. The methods' agreement is therefore also counted without it."}, {"for": ["at a surface Sn atom next to Ge"], "about": "Plane-wave PAW DFT on slabs in the DFT code, with no zero-point terms. A learned potential proposed the structures, r²SCAN+rVV10 converged them, and any other method is a single point on those. This sort of step hasn't been checked against measurements. Where 17 of our saddles' energies from the gas were set against experiments, mostly for small molecules on silicon and metals, r²SCAN+rVV10 was off by 0.38 eV on average (70% of their mean size), and too low in 16. On the same structures the error was 0.30 eV (55%) in rev-vdW-DF2, 0.28 eV (51%) in RPBE. RPBE has no dispersion term, so can put a state that dispersion binds, as it does a large adsorbed molecule, far too high. The methods' agreement is therefore also counted without it. A value “on a cluster” is a hybrid's on the slab, corrected to the named method on a cluster that is cut from it, and so isn't independent of that hybrid's."}], "members": [{"member": "at a surface Ge atom", "note": "Its own record lists a doubt.", "r²SCAN+rVV10": -0.35, "HSE06-D3(BJ)": -0.44, "rev-vdW-DF2": -0.35, "RPBE": -0.19, "ωB97M-V": -0.45}, {"member": "at a surface Sn atom next to Ge", "note": "Its own record lists a doubt.", "r²SCAN+rVV10": -0.32, "CCSD(T) on a cluster": -0.43, "HSE06-D3(BJ)": -0.42, "rev-vdW-DF2": -0.35, "RPBE": -0.22, "ωB97M-V": -0.44}], "agreement": {"margin": 0.03, "all methods but RPBE and CCSD(T) on a cluster": {"on_each_member's_sign": {"agree": 2, "disagree": 0}, "on_each_pair's_order": {"agree": 0, "disagree": 0, "too_close_to_tell": 1}}, "all methods": {"on_each_member's_sign": {"agree": 2, "disagree": 0}, "on_each_pair's_order": {"agree": 0, "disagree": 0, "too_close_to_tell": 1}}, "HSE06-D3(BJ) against r²SCAN+rVV10": {"on_each_member's_sign": {"agree": 2, "disagree": 0}, "on_each_pair's_order": {"agree": 0, "disagree": 0, "too_close_to_tell": 1}, "mean_difference": -0.095, "mean_absolute_difference_as_percent_of_the_mean_size": 28.4, "mean_absolute_difference_in_changes_between_members_as_percent_of_their_mean_size": null}, "rev-vdW-DF2 against r²SCAN+rVV10": {"on_each_member's_sign": {"agree": 2, "disagree": 0}, "on_each_pair's_order": {"agree": 0, "disagree": 0, "too_close_to_tell": 1}, "mean_difference": -0.015, "mean_absolute_difference_as_percent_of_the_mean_size": 4.5, "mean_absolute_difference_in_changes_between_members_as_percent_of_their_mean_size": null}, "ωB97M-V against r²SCAN+rVV10": {"on_each_member's_sign": {"agree": 2, "disagree": 0}, "on_each_pair's_order": {"agree": 0, "disagree": 0, "too_close_to_tell": 1}, "mean_difference": -0.11, "mean_absolute_difference_as_percent_of_the_mean_size": 32.8, "mean_absolute_difference_in_changes_between_members_as_percent_of_their_mean_size": null}, "RPBE against r²SCAN+rVV10": {"on_each_member's_sign": {"agree": 2, "disagree": 0}, "on_each_pair's_order": {"agree": 0, "disagree": 0, "too_close_to_tell": 1}, "mean_difference": 0.13, "mean_absolute_difference_as_percent_of_the_mean_size": 38.8, "mean_absolute_difference_in_changes_between_members_as_percent_of_their_mean_size": null}}}]}